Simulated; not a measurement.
{"formula": "Ca(OH)2", "space_group": "P-3m1", "property": "spin–orbit splittings at the band edges", "method": {"name": "r²SCAN with spin–orbit coupling", "program": "dft", "known_error": "In our tests on 11 semiconductors with no atom heavier than tellurium, r²SCAN's split-off energies were typically 5% under the measured ones (in Carrier and Wei, arXiv:cond-mat/0403409), while its gaps are usually too narrow, and its spin splittings have had only one test against measurement (Sakano et al., arXiv:1205.3005)."}, "notes": ["The bands, and so the gap, were made self-consistent with spin–orbit coupling, with no atom moved.", "The crystal has an inversion, which with time reversal keeps every level twofold, so no band's spins are split.", "The remaining notes are on the crystal's structure and ground state.", "The gap in r²SCAN+rVV10 is typically 20 to 30% too narrow, by our tests."], "structure": {"cell": {"a": 3.568, "c": 4.761}, "sites": [["Ca", "1a", 0, 0, 0], ["O", "2d", "1/3", "2/3", 0.2403], ["H", "2d", "1/3", "2/3", 0.4426]], "relaxed_in": "r²SCAN+rVV10", "starting_structure": "a measured one from the Crystallography Open Database"}, "values": {"r²SCAN_gap_without_the_coupling_eV": 5.0, "r²SCAN_gap_with_the_coupling_eV": 4.99, "valence_top_at": "Γ", "conduction_bottom_at": "Γ", "valence_spin_splitting_meV": 0, "valence_spin_splitting_coefficient_α_eV_Å": 0, "conduction_spin_splitting_meV": 0, "conduction_spin_splitting_coefficient_α_eV_Å": 0}, "ground_state": {"method": "r²SCAN+rVV10", "program": "dft", "energy_above_hull_meV_per_atom": 0, "magnetic_order": "none"}, "notes_on_the_results": {"notes": ["Without the coupling, neither edge is a threefold level that lies clear of the other bands, so no split-off energy is given."]}, "run_times": {"this_property": ["r²SCAN single point, 2 runs (5 atoms): 4 s (240 k-points) and 5 s (864 k-points) on 4 vCPUs (AMD EPYC).", "r²SCAN single point with band energies, 2 runs (5 atoms, 240 k-points): 4 s (bands at 131 k-points) and 4 s (bands at 3 k-points) on 4 vCPUs (AMD EPYC).", "r²SCAN+SOC single point with band energies (5 atoms, 240 k-points, with a search for the band edges over many further k-points): 7 s on 4 vCPUs (AMD EPYC).", "Together these used 96 vCPU-seconds."]}}